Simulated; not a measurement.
{"formula": "La3RuAu", "space_group": "Pnma", "property": "electric field gradients and quadrupole couplings", "method": {"name": "r²SCAN", "program": "dft", "known_error": "These runs use's own PAW data, which differ from the ground state's."}, "notes": ["The gradients are for atoms at rest. Vzz is the tensor's principal value of largest size. A coupling is the size of eQVzz/h, for the isotope's tabulated quadrupole moment Q (Stone, IAEA, INDC(NDS)-0833, 2021). A site's number counts its element's sites in the structure's order.", "Spin–orbit coupling is left out, which can move the gradients at and beside Au. In our tests it moved some heavy elements' by next to nothing, and Bi's in Bi₂Se₃ by over half.", "At La1, La2, La3 and Ru, a coarser mesh of k-points may change the gradient by up to a quarter, or by 0.04 × 10²¹ V/m² where it is small."], "structure": {"cell": {"a": 8.912, "b": 4.349, "c": 14.952}, "sites": [["La", "4c", 0.004, 0.25, 0.1117], ["La", "4c", 0.1757, 0.25, 0.7009], ["La", "4c", 0.3495, 0.25, 0.9643], ["Ru", "4c", 0.2946, 0.25, 0.5499], ["Au", "4c", 0.1162, 0.25, 0.3124]], "relaxed_in": "r²SCAN", "starting_structure": "a guess, made by putting other elements into another crystal's structure, and relaxing or resizing it with learned potentials"}, "values": {"sites": {"La1": {"Vzz_1e21_V_per_m2": -4.92, "asymmetry": 0.11, "isotope": "139La", "quadrupole_coupling_size_MHz": 24.5, "highest_NQR_line_MHz": 5.24}, "La2": {"Vzz_1e21_V_per_m2": 20.5, "asymmetry": 0.17, "isotope": "139La", "quadrupole_coupling_size_MHz": 102, "highest_NQR_line_MHz": 21.8}, "La3": {"Vzz_1e21_V_per_m2": 7.46, "asymmetry": 0.01, "isotope": "139La", "quadrupole_coupling_size_MHz": 37.2, "highest_NQR_line_MHz": 7.96}, "Ru": {"Vzz_1e21_V_per_m2": -8.48, "asymmetry": 0.7, "isotope": "101Ru", "quadrupole_coupling_size_MHz": 94.4, "highest_NQR_line_MHz": 26.2}, "Au": {"Vzz_1e21_V_per_m2": -22.5, "asymmetry": 0.53, "Vzz_axis": "at 85° to its shortest bond (to La)", "isotope": "197Au", "quadrupole_coupling_size_MHz": 297, "highest_NQR_line_MHz": 156}}}, "ground_state": {"method": "r²SCAN", "program": "dft", "energy_above_hull_meV_per_atom": 0, "magnetic_order": "none"}, "notes_on_the_results": {"notes": ["By Löwdin's projections in the DFT code, Au's d orbitals hold 9.61 electrons, and dxy + dx²−y² − (dxz + dyz)/2 − dz² is −0.01, with z along the axis of Vzz. These counts move charge from anions to cations, so they compare only between sites with like neighbours, and to about 0.03 electron. A positive imbalance makes Vzz more positive, but uneven p orbitals, which aren't counted, often outweigh it.", "The gradient at Au is less sure than the known error says. Those of linear gold(I) were 11 to 38% too small, and those of square-planar gold(III) up to 1.9 mm/s off, most of all where the measured one is near zero."]}, "run_times": {"this_property": ["r²SCAN single point with electric field gradients (20 atoms, 300 k-points): 2.5 min on 4 vCPUs (Intel Xeon).", "r²SCAN single point with electric field gradients on a coarser k-mesh as a check (20 atoms, 180 k-points): 2.8 min on 4 vCPUs (Intel Xeon).", "r²SCAN single point (20 atoms, 180 k-points): 70 s on 16 vCPUs (Intel Xeon).", "Together these used 40 vCPU-minutes."]}}